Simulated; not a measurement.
{"formula": "C6H14AgClN2O4", "space_group": "P2_1/m", "property": "electronic permittivity and Born charges", "method": {"name": "HSE06 perturbation theory, with the ions held, on the structure from r²SCAN+rVV10", "program": "dft", "known_error": "In our tests of HSE06 on 19 crystals without moments, the electronic permittivity was typically 2% from the measured one, and at worst 35% too low, but no tested crystal was molecular or hydrogen-bonded."}, "notes": ["The indices and the reflectance, at normal incidence, hold well below the gap and above the vibrations, and the polarisability is by Clausius and Mossotti's relation. A single permittivity is a mean over directions, and the single index and the reflectance follow from the mean electronic permittivity. The principal indices are listed lowest first, and the birefringence is their spread.", "Tensors have x along a and y in the plane of a and b, and a Born tensor is that of the atom at its site's listed position, with a row for each direction of the field. An element's sites are numbered in the structure's order.", "The structure's stability wasn't tested in HSE06.", "The remaining notes are on the crystal's structure and ground state.", "r²SCAN+rVV10 puts Cu's and Ag's filled d levels too high, so such a compound's gap is typically 0.6 to 1.1 eV too narrow, and can close."], "structure": {"cell": {"a": 6.211, "b": 9.758, "c": 8.314, "beta": 107.01}, "sites": [["Ag", "2a", 0, 0, 0], ["C", "2e", 0.2537, 0.25, 0.2554], ["C", "2e", 0.6882, 0.25, 0.1935], ["C", "4f", 0.3947, 0.1204, 0.2828], ["C", "4f", 0.4544, 0.6205, 0.8316], ["O", "2e", 0.0982, 0.25, 0.8217], ["O", "2e", 0.4313, 0.25, 0.7361], ["O", "4f", 0.1084, 0.1281, 0.5782], ["N", "4f", 0.2416, 0.0002, 0.2455], ["H", "2e", 0.1428, 0.25, 0.3351], ["H", "2e", 0.148, 0.25, 0.1238], ["H", "2e", 0.7882, 0.25, 0.1049], ["H", "2e", 0.8068, 0.25, 0.3202], ["H", "4f", 0.1535, 0.5062, 0.3314], ["H", "4f", 0.3352, 0.5872, 0.2577], ["H", "4f", 0.3464, 0.5297, 0.8078], ["H", "4f", 0.438, 0.1157, 0.038], ["H", "4f", 0.4991, 0.115, 0.4147], ["Cl", "2e", 0.1858, 0.25, 0.678]], "relaxed_in": "r²SCAN+rVV10", "starting_structure": "a measured one from the Crystallography Open Database"}, "values": {"electronic_permittivity": 2.57, "refractive_index": 1.6, "principal_refractive_indices": [1.586, 1.608, 1.613], "birefringence": 0.027, "reflectance_below_the_gap": 0.054, "electronic_polarisability_Å3_per_formula_unit": 19.7, "electronic_permittivity_tensor": [[2.59, 0, 0.03], [0, 2.58, 0], [0.03, 0, 2.53]], "born_charges_e": [{"site": "Ag", "mean": 0.88, "tensor": [[0.85, 0.19, 0.18], [0.19, 0.8, 0.07], [0.17, -0.03, 1.0]]}, {"site": "C1", "mean": -0.07, "tensor": [[-0.12, 0, 0.1], [0, -0.18, 0], [0.02, 0, 0.07]]}, {"site": "C2", "mean": 0.11, "tensor": [[0.06, 0, -0.01], [0, 0.12, 0], [0.02, 0, 0.14]]}, {"site": "C3", "mean": 0.43, "tensor": [[0.39, 0.26, -0.1], [0.15, 0.61, -0.04], [0.06, 0.07, 0.3]]}, {"site": "C4", "mean": 0.01, "tensor": [[0, 0.05, 0.11], [0.07, -0.02, -0.05], [0.03, 0.01, 0.05]]}, {"site": "O1", "mean": -1.26, "tensor": [[-1.24, 0, 0.66], [0, -0.86, 0], [0.67, 0, -1.69]]}, {"site": "O2", "mean": -1.26, "tensor": [[-1.93, 0, -0.35], [0, -0.91, 0], [-0.36, 0, -0.94]]}, {"site": "O3", "mean": -1.23, "tensor": [[-0.83, -0.15, -0.03], [-0.2, -1.57, -0.47], [-0.05, -0.51, -1.29]]}, {"site": "N", "mean": -0.7, "tensor": [[-0.73, -0.12, -0.04], [-0.16, -0.79, -0.02], [-0.05, 0.02, -0.59]]}, {"site": "H1", "mean": 0.05, "tensor": [[0, 0, 0.05], [0, 0, 0], [0.05, 0, 0.16]]}, {"site": "H2", "mean": 0.01, "tensor": [[0.05, 0, -0.15], [0, 0.1, 0], [-0.06, 0, -0.12]]}, {"site": "H3", "mean": -0.03, "tensor": [[-0.13, 0, 0.23], [0, 0.06, 0], [0.12, 0, -0.02]]}, {"site": "H4", "mean": 0.0, "tensor": [[0.06, 0, -0.1], [0, -0.02, 0], [-0.02, 0, -0.05]]}, {"site": "H5", "mean": 0.32, "tensor": [[0.37, -0.04, 0], [-0.07, 0.29, 0.01], [-0.06, 0.01, 0.29]]}, {"site": "H6", "mean": 0.32, "tensor": [[0.37, 0.19, -0.03], [0.14, 0.33, -0.03], [0.02, 0.05, 0.25]]}, {"site": "H7", "mean": -0.01, "tensor": [[-0.03, -0.11, 0], [-0.09, -0.12, 0.01], [0.03, 0.04, 0.1]]}, {"site": "H8", "mean": 0.01, "tensor": [[0.01, -0.03, -0.06], [-0.05, 0.09, -0.05], [-0.08, -0.02, -0.08]]}, {"site": "H9", "mean": -0.08, "tensor": [[-0.03, -0.07, -0.08], [-0.04, -0.04, -0.01], [-0.13, -0.05, -0.18]]}, {"site": "Cl", "mean": 3.46, "tensor": [[3.36, 0, -0.13], [0, 3.29, 0], [-0.14, 0, 3.73]]}]}, "ground_state": {"method": "r²SCAN+rVV10", "program": "dft", "energy_above_hull_meV_per_atom": 445, "magnetic_order": "none"}, "notes_on_the_results": {"notes": ["The remaining notes are on the crystal's structure and ground state.", "Its volume ends 5% smaller than in the measured structure from which it began. The calculation leaves out thermal and zero-point expansion."]}, "run_times": {"this_property": ["HSE06 single point (56 atoms, 6 k-points): 20 s on 16 vCPUs (Intel Xeon).", "HSE06 DFPT permittivity and Born charges with their ground state (56 atoms, 6 k-points, further k-points of its own for the field's response): 2.2 min on 16 vCPUs (Intel Xeon).", "Together these used 41 vCPU-minutes."]}}